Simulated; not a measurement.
{"formula": "C20H32Cl2CuN4O12", "space_group": "P-1", "property": "refractive index and optical absorption", "method": {"name": "r²SCAN+rVV10 by independent particles, moved to HSE06's gap, without excitons, local fields, phonons or spin–orbit coupling", "program": "dft", "known_error": "We have no test on magnets, and in our tests on 54 other crystals with direct gaps over 1.2 eV, it missed the refractive index measured below the gap by 3% on average."}, "notes": ["In a magnet one shift for all transitions is crude, and those within an ion's own shell, which colour many such crystals, are missing. Local fields, which are strong in a molecule or a molecular ion, would lower the index most along its bonds, and can halve the birefringence, though they hardly changed a carbonate's.", "The onsets share the error of HSE06's gap. In our tests on nine magnetic oxides of copper, HSE06's gap was always wider than the measured one, by 1.4 eV on average.", "Coordinates of k are in the reciprocal axes of the conventional cell.", "The remaining notes are on the crystal's structure and ground state.", "r²SCAN binds monovalent Cu in oxides too weakly against divalent Cu and the metal, by about 0.1 eV for each Cu atom in our test against measurement. So it makes Cu₂O unstable against CuO and Cu, though the real one is stable.", "Without a U, the gap in r²SCAN+rVV10 of a compound with moments on an open d shell can be several times too narrow.", "r²SCAN+rVV10 can choose the wrong magnetic order, or give one to a crystal that really has none."], "caution": "The crystal's structure or ground state is in some doubt; see the notes after the results.", "values": {"refractive_index_at_long_wavelengths": 1.84, "electronic_permittivity": 3.38, "refractive_index_at_589_nm": 1.95, "refractive_index_at_589_nm_by_polarisation": {"at 3° from a": 1.55, "at 31° from c": 1.78, "at 23° from b": 2.42}, "birefringence_at_long_wavelengths": 0.655, "birefringence_at_589_nm": 0.872, "abbe_number": null, "onset_of_direct_absorption_at_1_per_μm_eV": 3.04, "onset_above_band_gap_eV": 0.37, "onset_of_direct_absorption_at_10_per_μm_eV": 3.18, "direct_absorption_at_589_nm_per_μm": 0, "efficiency_of_an_ideal_solar_cell_0.5_μm_thick_by_direct_absorption_percent": 4.3}, "structure": {"cell": {"a": 6.408, "b": 10.19, "c": 10.279, "alpha": 85.59, "beta": 73.76, "gamma": 89.69}, "sites": [["N", "2i", 0.1908, 0.7015, 0.5915], ["N", "2i", 0.3619, 0.0842, 0.3174], ["H", "2i", 0.1029, 0.6023, 0.7832], ["H", "2i", 0.1103, 0.7873, 0.1578], ["H", "2i", 0.1298, 0.8374, 0.7955], ["H", "2i", 0.1525, 0.7709, 0.9378], ["H", "2i", 0.1624, 0.3838, 0.6975], ["H", "2i", 0.181, 0.912, 0.2132], ["H", "2i", 0.2128, 0.2068, 0.619], ["H", "2i", 0.2278, 0.4045, 0.9475], ["H", "2i", 0.2874, 0.1788, 0.94], ["H", "2i", 0.2754, -0.0036, 0.5132], ["H", "2i", 0.286, 0.7882, 0.3956], ["H", "2i", 0.3481, 0.5758, 0.291], ["H", "2i", 0.3932, 0.0487, 0.8785], ["H", "2i", 0.3783, 0.4018, 0.2126], ["H", "2i", 0.4327, 0.1803, 0.1266], ["H", "2i", 0.4654, 0.363, 0.9274], ["Cu", "1a", 0, 0, 0], ["C", "2i", 0.158, 0.5896, 0.6755], ["C", "2i", 0.192, 0.4682, 0.6239], ["C", "2i", 0.2603, 0.4562, 0.4835], ["C", "2i", 0.2654, 0.2099, 0.5092], ["C", "2i", 0.2599, 0.694, 0.4549], ["C", "2i", 0.2945, 0.3281, 0.4262], ["C", "2i", 0.294, 0.5743, 0.4006], ["C", "2i", 0.2986, 0.0905, 0.4538], ["C", "2i", 0.3554, 0.3168, 0.2854], ["C", "2i", 0.3872, 0.1956, 0.2336], ["O", "2i", 0.0583, 0.8725, 0.1894], ["O", "2i", 0.133, 0.8547, 0.8894], ["O", "2i", 0.1559, 0.8168, 0.639], ["O", "2i", 0.2888, 0.0819, 0.9591], ["O", "2i", 0.3318, 0.3398, 0.9055], ["O", "2i", 0.3989, 0.9692, 0.2667], ["Cl", "2i", 0.2101, 0.6046, 0.0534]], "relaxed_in": "r²SCAN+rVV10", "starting_structure": "a measured one from the Crystallography Open Database"}, "ground_state": {"method": "r²SCAN+rVV10", "program": "dft", "energy_above_hull_meV_per_atom": 261, "magnetic_order": "ferromagnetic", "kind_of_order_is_decided_in_this_method": false}, "notes_on_the_results": {"notes": ["Every transition is moved up by 1.15 eV, which makes the least direct gap 2.66 eV, as in HSE06. That is also its band gap.", "The transition across r²SCAN+rVV10's least direct gap, at the zone-boundary point k = (0, 0.5, 0), is forbidden or nearly so: its Kane energy 2|p|²/m is under 0.01 eV. The first transition at that point whose mean Kane energy is 1 eV or more lies 0.69 eV higher.", "Direct absorption that is under 1 per μm, but can still matter in a thick piece, begins at the least direct gap of 2.66 eV.", "Some polarisation reaches 1 per μm at 3.01 eV, and at 4.22 eV all of them do, a spread of 1.21 eV. The first polarisation lies at 33° from b and the last along a, 90° apart.", "Up to 10 eV, the mean ε₂, smoothed by 0.1 eV, has 5 peaks, of which the lowest in energy and the most prominent are 3.7 at 3.4 eV, 3.5 at 4.3 eV, 2.3 at 5.8 eV and 1.5 at 7.1 eV.", "The mean index rises by 0.1250 from 656 to 486 nm, for an Abbe number of 7.6, which doesn't count, since the crystal absorbs at or near those wavelengths.", "Sunlight (AM1.5G) offers 4.4 mA/cm² above the band gap of 2.66 eV, of which a film 500 nm thick on a mirror, with no reflection at its front, absorbs 2.0. With only the radiative loss of a perfect absorber with that gap, a film's efficiency would be 4.3%.", "The remaining notes are on the crystal's structure and ground state.", "Its volume ends 6% smaller than in the measured structure from which it began. The calculation leaves out thermal and zero-point expansion.", "The magnetic order is undecided, since the lowest states are too close to rank with confidence."]}, "run_times": {"this_property": ["HSE06 single point with band energies (71 atoms, 12 k-points, bands at 5 k-points, spin-polarised): 78 s on 32 vCPUs (Intel Xeon).", "r²SCAN+rVV10 single point with independent-particle optics (71 atoms, 80 k-points, 40-point k-mesh for the optics, 281 bands, k·p interpolation between the k-points, spin-polarised): 4.9 min on 16 vCPUs (Intel Xeon).", "r²SCAN+rVV10 single point with independent-particle optics (71 atoms, 80 k-points, 1 k-point for the optics, 90 empty bands, spin-polarised): 4.4 min on 16 vCPUs (Intel Xeon).", "Together these used 3.2 vCPU-hours."]}}